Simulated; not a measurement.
{"formula": "RbTlSnCl4", "space_group": "I4mm", "property": "spin–orbit splittings at the band edges", "method": {"name": "r²SCAN with spin–orbit coupling", "program": "dft", "known_error": "In our tests on 11 semiconductors with no atom heavier than tellurium, r²SCAN's split-off energies were typically 5% under the measured ones (in Carrier and Wei, arXiv:cond-mat/0403409), while its gaps are usually too narrow, and its spin splittings have had only one test against measurement (Sakano et al., arXiv:1205.3005)."}, "notes": ["The bands, and so the gap, were made self-consistent with spin–orbit coupling, with no atom moved.", "Coordinates of k are in the reciprocal axes of the conventional cell.", "The remaining notes are on the crystal's structure and ground state.", "Without spin–orbit coupling, the gap in r²SCAN+rVV10 of a halide of Tl or Pb is typically about 10% too narrow.", "With spin–orbit coupling a gap in r²SCAN+rVV10 is usually too narrow, so it needn't be nearer the real one than the gap without."], "structure": {"cell": {"a": 5.461, "c": 16.071}, "sites": [["Rb", "2a", 0, 0, 0], ["Tl", "2a", 0, 0, 0.276], ["Sn", "2a", 0, 0, 0.6376], ["Cl", "2a", 0, 0, 0.4544], ["Cl", "2a", 0, 0, 0.803], ["Cl", "4b", 0, 0.5, 0.1362]], "relaxed_in": "r²SCAN+rVV10", "starting_structure": "a calculated one from the Alexandria database"}, "values": {"r²SCAN_gap_without_the_coupling_eV": 1.64, "r²SCAN_gap_with_the_coupling_eV": 1.43, "valence_top_at": "zone-boundary point k = (0.5, 0.5, 0.5)", "conduction_bottom_at": "near k = (0.5, 0.49, 0.47)", "valence_spin_splitting_meV": 0, "conduction_spin_splitting_meV": 10, "conduction_spin_splitting_coefficient_α_eV_Å": 0.44}, "ground_state": {"method": "r²SCAN+rVV10", "program": "dft", "energy_above_hull_meV_per_atom": 91, "magnetic_order": "none"}, "notes_on_the_results": {"notes": ["Without the coupling, neither edge is a threefold level that lies clear of the other bands, so no split-off energy is given.", "Spins at the valence edge: the band's two branches lie within 1 meV of each other. The edge is a valley away from the k-points at which time reversal makes them meet, so it has no linear coefficient. Of such points the band comes nearest to the edge at the zone-boundary point k = (0.5, 0.5, 0), 3.3 meV lower, near which its branches part by 2αk, with α of 0.22 eV Å across [0 0 1] and next to nothing along it.", "Spins at the conduction edge: the band's two branches lie 10 meV apart. The edge lies 0.184 Å⁻¹ from the zone-boundary point k = (0.5, 0.5, 0), where time reversal makes them meet, and 4.0 meV lower than the band there. Near that point they part by 2αk, with a linear coefficient α of 0.44 eV Å along [1 1 0], 0.40 along [1 −1 0], and next to nothing at right angles to both. The edge was found in a direction in which α is under 0.05 eV Å. The two branches carry next to no spin. What they have is about 8% of a full spin, and its share on one axis, 87%, doesn't count."]}, "run_times": {"this_property": ["r²SCAN single point, 2 runs (7 atoms): 7 s (36 k-points) and 11 s (147 k-points) on 4 vCPUs (Intel Xeon).", "r²SCAN single point with band energies, 5 runs (7 atoms, 36 k-points): from 8 s (bands at 12 k-points) to 28 s (bands at 52 k-points) on 4 vCPUs (Intel Xeon), summing to 67 s.", "r²SCAN+SOC single point with band energies (7 atoms, 36 k-points, with a search for the band edges over many further k-points): 25 s on 16 vCPUs (Intel Xeon).", "Together these used 12 vCPU-minutes."]}}